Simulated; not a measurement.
{"formula": "ScCuSi", "space_group": "Pnma", "property": "Seebeck coefficient against doping and temperature", "of": {"carriers": "electrons"}, "method": {"name": "Boltzmann equation at a constant relaxation time, on r²SCAN's bands with spin–orbit coupling", "program": "The DFT code and BoltzTraP2 26.3.1", "known_error": "In our tests on six undoped semimetals at 300 K, it had the wrong sign in four, and missed the measured coefficients by 9 to 177 μV/K. In later tests with the DFT code on ScAs and WSi₂, whose bands overlap by over 1 eV, it had the right signs, and missed their small coefficients by up to 7 μV/K. Our only test on a doped crystal whose bands overlap by over 0.1 eV in r²SCAN was Cu₃SbSe₄, which is really a semiconductor, and there it missed measured coefficients by up to 340 μV/K."}, "notes": ["BoltzTraP2 interpolated the bands from 805 k-points that symmetry leaves distinct, and misses further points near the edges by about 6 meV.", "Each mass is that of one parabolic band with as many electrons and the same conductivity or Seebeck coefficient. Those are of the electrons alone, and count the undoped crystal's own among them.", "The values without an axis are for grains of all orientations side by side.", "While one sign of carrier conducts, the coefficient depends on how the relaxation time changes with energy, and not on its length. The second set of values has scattering in proportion to the density of states, which in doped crystals missed measurements by more, nearly always falling short, and sometimes had the wrong sign. Among undoped semimetals it had the measured sign in CoSi, NbP, NbAs, TaAs and ScAs, but on r²SCAN's bands not in Fe₂VAl.", "Doping only moves the Fermi level in the static crystal's bands, which is crude at 10²¹ per cm³. Phonon drag and polarons are left out, and whether the crystal can be so doped or so heated isn't calculated."], "caution": "Some of these results are doubtful; see the notes after them.", "values": {"net_doping_per_cm3": [1e+18, 1e+19, 1e+20, 1e+21], "seebeck_coefficient_microvolt_per_K": {"300 K": [9, 9, 8, -1], "600 K": [7, 7, 6, -7], "900 K": [5, 5, 4, -9]}, "seebeck_coefficient_with_scattering_by_density_of_states_microvolt_per_K": {"300 K": [0, 0, -1, -6], "600 K": [2, 2, 1, -6], "900 K": [6, 6, 5, 0]}, "seebeck_coefficient_by_axis_microvolt_per_K": {"a": {"300 K": [4, 4, 4, 4], "600 K": [11, 11, 9, -2], "900 K": [7, 7, 6, -10]}, "b": {"300 K": [18, 18, 18, 5], "600 K": [17, 17, 16, 1], "900 K": [16, 15, 14, 1]}, "c": {"300 K": [2, 1, 1, -8], "600 K": [-3, -3, -4, -16], "900 K": [-6, -6, -7, -19]}}, "conductivity_over_relaxation_time_1e18_per_ohm_m_s": {"300 K": [88, 88, 87, 85], "600 K": [93, 93, 93, 92], "900 K": [100, 100, 100, 100]}, "conductivity_over_relaxation_time_by_axis_1e18_per_ohm_m_s": {"a": {"300 K": [47, 47, 47, 46], "600 K": [49, 49, 49, 48], "900 K": [54, 54, 54, 53]}, "b": {"300 K": [110, 110, 100, 94], "600 K": [110, 110, 110, 110], "900 K": [120, 120, 120, 120]}, "c": {"300 K": [110, 110, 110, 110], "600 K": [120, 120, 120, 120], "900 K": [130, 130, 130, 130]}}, "undoped_seebeck_coefficient_microvolt_per_K": {"300 K": 9, "600 K": 7, "900 K": 5}, "undoped_seebeck_coefficient_with_scattering_by_density_of_states_microvolt_per_K": {"300 K": 0, "600 K": 2, "900 K": 6}, "undoped_seebeck_coefficient_by_axis_microvolt_per_K": {"a": {"300 K": 4, "600 K": 11, "900 K": 7}, "b": {"300 K": 18, "600 K": 17, "900 K": 16}, "c": {"300 K": 2, "600 K": -3, "900 K": -6}}, "undoped_conductivity_over_relaxation_time_1e18_per_ohm_m_s": {"300 K": 88, "600 K": 93, "900 K": 100}, "undoped_conductivity_over_relaxation_time_by_axis_1e18_per_ohm_m_s": {"a": {"300 K": 47, "600 K": 49, "900 K": 54}, "b": {"300 K": 110, "600 K": 110, "900 K": 120}, "c": {"300 K": 110, "600 K": 120, "900 K": 130}}, "undoped_carriers_of_each_sign_per_cm3": {"300 K": 1.3e+21, "600 K": 1.4e+21, "900 K": 1.6e+21}, "fermi_level_above_the_conduction_band_bottom_eV": {"300 K": [0.26, 0.27, 0.27, 0.32], "600 K": [0.27, 0.27, 0.27, 0.32], "900 K": [0.27, 0.27, 0.27, 0.32]}, "conductivity_mass_in_electron_masses": {"300 K": [0.83, 0.83, 0.83, 0.86], "600 K": [0.85, 0.85, 0.85, 0.88], "900 K": [0.9, 0.9, 0.91, 0.94]}, "seebeck_mass_in_electron_masses": {"300 K": [1.6, 1.6, 1.6, 1.8], "600 K": [1.7, 1.7, 1.8, 1.9], "900 K": [1.8, 1.8, 1.8, 1.9]}, "highest_power_factor_over_relaxation_time_1e10_W_per_m_K2_s": {"300 K": 0.0068, "600 K": 0.47, "900 K": 0.9}, "doping_at_that_power_factor_per_cm3": {"300 K": 1e+21, "600 K": 1e+21, "900 K": 1e+21}, "seebeck_coefficient_at_that_power_factor_microvolt_per_K": {"300 K": -1, "600 K": -7, "900 K": -9}, "overlap_of_these_bands_eV": 0.51}, "structure": {"cell": {"a": 6.554, "b": 3.972, "c": 7.164}, "sites": [["Sc", "4c", 0.0066, 0.25, 0.197], ["Cu", "4c", 0.1592, 0.25, 0.5681], ["Si", "4c", 0.2738, 0.25, 0.8938]], "relaxed_in": "r²SCAN", "starting_structure": "a calculated one from the Materials Project"}, "ground_state": {"method": "r²SCAN", "program": "dft", "energy_above_hull_meV_per_atom": 0, "magnetic_order": "none"}, "notes_on_the_results": {"notes": ["The undoped crystal's own electrons and holes change the coefficient by 10 μV/K or more up to 10²¹ per cm³ at 300 K, up to 10²¹ at 600 K and up to 10²¹ at 900 K, and the second set's often at heavier doping and lower temperature too. Those values, of which some even have their sign reversed, hang on the overlap, and on giving electrons and holes the same relaxation time. r²SCAN can close a real gap. HSE06 gives these bands no gap.", "The bands have an overlap of 0.51 eV, against an overlap of 0.51 eV without spin–orbit coupling. A narrow gap or an overlap can change much with the method, and these results with it.", "Within 0.3 eV of their bottom, the conduction bands have minima at the zone-boundary point k = (0, 0.5, 0.5) (one valley, shared by 2 bands). Here k is in the reciprocal axes of the conventional cell. Valleys with a barrier of under 15 meV between them count as one.", "If the real crystal has a gap, even HSE06 may leave it too narrow or closed, since the structure was relaxed without one, which can move the bonds that set it.", "The undoped values hang on the overlap, and the coefficient above all on the assumption that electrons and holes have the same relaxation time.", "The highest power factor is sought among the dopings of 10¹⁷ to 10²¹ per cm³ that give the coefficient the carriers' own sign, and leave the Fermi level within 0.5 eV of the overlap. At 300, 600 and 900 K it is still rising at one of those limits. At 300, 600 and 900 K its coefficient is under 100 μV/K in size, so the carriers' own conduction of heat would leave a poor thermoelectric."]}, "run_times": {"this_property": ["r²SCAN+SOC single point with band energies, 5 runs (12 atoms, 300 k-points): from 23 s (bands at 52 k-points) to 73 s (bands at 260 k-points) on 16 vCPUs (AMD EPYC), summing to 4.0 min.", "BoltzTraP2, band interpolation and Boltzmann transport (12 atoms, 13 bands, 805 irreducible k-points): 29 s on 4 vCPUs (AMD EPYC).", "BoltzTraP2, band interpolation and search for valleys (12 atoms, 13 bands, 805 irreducible k-points): 25 s on 4 vCPUs (AMD EPYC).", "Together these used 67 vCPU-minutes."]}}